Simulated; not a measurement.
{"formula": "Cu2Au4Zn3", "space_group": "C2/m", "property": "Bader charges", "method": {"name": "r²SCAN, with Bader's analysis of the density", "program": "our DFT code", "known_error": "In our tests on over 100 crystals, our DFT code's and VASP's mean charges of an element differed by 0.01 e in the median, and by about 0.3 e at most, in perchlorates, where our DFT code's match a calculation with all the electrons."}, "notes": ["Sites are numbered by element in the order of the structure's list, and are given only where an element's atoms differ by 0.05 e or more.", "A Bader charge is not an oxidation state: in a salt it's usually smaller, and in an alloy it also counts how the atoms share the space.", "Our own script averages the atoms' charges, and gives any maximum of the density on a bond between two like atoms of a non-metal or metalloid to those atoms.", "Electrons between the atoms, as in an electride, count as an atom's unless the density has a maximum there.", "The values leave out spin–orbit coupling."], "structure": {"cell": {"a": 8.719, "b": 3.899, "c": 8.297, "beta": 107.35}, "sites": [["Cu", "4i", 0.3207, 0, 0.7729], ["Au", "4i", 0.0227, 0, 0.335], ["Au", "4i", 0.3372, 0, 0.1123], ["Zn", "2a", 0, 0, 0], ["Zn", "4i", 0.3382, 0, 0.4424]], "relaxed_in": "r²SCAN", "starting_structure": "a calculated one from the Alexandria database"}, "values": {"mean_charges_e": {"Cu": 0.24, "Au": -0.53, "Zn": 0.54}, "charges_of_unlike_sites_e": {"Au1": -0.6, "Au2": -0.45, "Zn1": 0.63, "Zn2": 0.5}, "mean_basin_volumes_Å3": {"Cu": 11.9, "Au": 19.0, "Zn": 11.6}}, "ground_state": {"method": "r²SCAN", "program": "our DFT code", "energy_above_hull_meV_per_atom": 15, "magnetic_order": "none"}, "run_times": {"this_property": ["Our DFT code, r²SCAN single point with Bader charges (9 atoms, 675 k-points): 24 s on 16 vCPUs (Intel Xeon)."]}}